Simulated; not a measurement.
{"formula": "Li2Cu4S3", "space_group": "C2/m", "property": "refractive index and optical absorption", "method": {"name": "r²SCAN by independent particles, moved to HSE06's gap, without excitons, local fields, phonons or spin–orbit coupling", "program": "dft", "known_error": "In our tests on 54 crystals with direct gaps over 1.2 eV, it missed the refractive index measured below the gap by 3% on average, while Abbe numbers were about a quarter too high, and absorption near the edge was often only half the measured."}, "notes": ["The onsets share the error of HSE06's gap. In our tests on 80 compounds of Cu or Ag, HSE06 missed the measured gap by 0.35 eV on average, and was usually too narrow.", "The remaining notes are on the crystal's structure and ground state.", "r²SCAN puts Cu's and Ag's filled d levels too high, so such a compound's gap is typically 0.6 to 1.1 eV too narrow, and can close."], "caution": "Some of these results are doubtful; see the notes after them.", "values": {"refractive_index_at_long_wavelengths": 2.76, "electronic_permittivity": 7.62, "refractive_index_at_589_nm": 3.18, "refractive_index_at_589_nm_by_polarisation": {"nearly perpendicular to the bc plane": 2.79, "along b": 3.24, "at 8° from c": 3.49}, "birefringence_at_long_wavelengths": 0.263, "birefringence_at_589_nm": 0.701, "abbe_number": null, "onset_of_direct_absorption_at_1_per_μm_eV": 1.24, "onset_above_band_gap_eV": 0.29, "onset_of_direct_absorption_at_10_per_μm_eV": 2.13, "direct_absorption_at_589_nm_per_μm": 9.3, "efficiency_of_an_ideal_solar_cell_0.5_μm_thick_by_direct_absorption_percent": 22.8}, "structure": {"cell": {"a": 15.615, "b": 3.769, "c": 9.823, "beta": 107.85}, "sites": [["Li", "4i", 0.1762, 0, 0.4165], ["Li", "4i", 0.2717, 0, 0.1405], ["Cu", "4i", 0.0836, 0, 0.9672], ["Cu", "4i", 0.086, 0, 0.6146], ["Cu", "4i", 0.4569, 0, 0.8643], ["Cu", "4i", 0.4593, 0, 0.5946], ["S", "4i", 0.0128, 0, 0.259], ["S", "4i", 0.3306, 0, 0.4065], ["S", "4i", 0.3351, 0, 0.9386]], "relaxed_in": "r²SCAN", "starting_structure": "a calculated one from the Alexandria database"}, "ground_state": {"method": "r²SCAN", "program": "dft", "energy_above_hull_meV_per_atom": 29, "magnetic_order": "none"}, "notes_on_the_results": {"notes": ["Every transition is moved up by 0.65 eV, which makes the least direct gap 0.96 eV, as in HSE06. That is also its band gap, to within 0.02 eV.", "The transition across r²SCAN's least direct gap, at Γ, is weak: its Kane energy 2|p|²/m is 0.12 eV, as a mean over polarisations. The first transition at that point whose mean Kane energy is 1 eV or more lies 1.59 eV higher.", "Some polarisation reaches 1 per μm at 0.97 eV, and at 1.71 eV all of them do, a spread of 0.74 eV. The first polarisation lies along b and the last at 11° from c, 90° apart. In between, the strongest absorption falls back to 1.1 per μm, at 1.16 eV.", "Up to 8 eV, the mean ε₂, smoothed by 0.1 eV, has peaks of 5.8 at 3.5 eV and 7.8 at 5.9 eV.", "Light of 589 nm lies above the direct gap, so the index there is the real part of a complex one, which we haven't tested and which can change fast with the wavelength. The mean index doesn't rise from 656 nm to 486, where it is 3.18 and 3.09, so it has no Abbe number.", "Sunlight (AM1.5G) offers 50.8 mA/cm² above the band gap of 0.95 eV, of which a film 500 nm thick on a mirror, with no reflection at its front, absorbs 37.8. With only the radiative loss of a perfect absorber with that gap, a film's efficiency would be 22.8%. That is as uncertain as the absorption near the edge.", "The shift exceeds the gap that it corrects, so the strength of the absorption near the edge is uncertain.", "The remaining notes are on the crystal's structure and ground state.", "Learned potentials relaxed some other structures of this formula and put them higher, and DFT didn't calculate them, so one may still be lower."]}, "run_times": {"this_property": ["HSE06 single point with band energies (18 atoms, 60 k-points, bands at 2 k-points): 70 s on 16 vCPUs (Intel Xeon).", "HSE06 single point (18 atoms, 60 k-points): 46 s on 16 vCPUs (Intel Xeon).", "r²SCAN single point with independent-particle optics (18 atoms, 120 k-points, 60-point k-mesh for the optics, 158 bands, k·p interpolation between the k-points): 45 s on 16 vCPUs (Intel Xeon).", "r²SCAN single point with independent-particle optics (18 atoms, 120 k-points, 1 k-point for the optics, 22 empty bands): 18 s on 16 vCPUs (Intel Xeon).", "Together these used 48 vCPU-minutes."]}}